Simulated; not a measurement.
{"formula": "Sr2VO3(PO4)", "space_group": "Cm", "property": "relaxed structure and formation energy", "method": {"name": "r²SCAN", "program": "dft", "known_error": "On oxides and halides in our tests, it missed measured formation enthalpies by 0.07 eV per atom and volumes by 1% on average. Its competing phases and elements may have used any of our builds. Put on one zero, their energies agreed within 0.13 meV per atom in nine of ten, but about one magnetic run in fifty ended in another state."}, "notes": ["The hull is built from a list of measured and predicted phases of these elements, in the same method. Most of those were relaxed by a learned potential and then loosely by DFT, which in a few left the potential's cell as it was.", "In our tests the cohesive energies of 22 transition metals missed by 0.4 eV per atom on average, and a compound carries its elements' errors in proportion.", "A label such as O1 counts that element's sites, in the structure's order.", "Our list of phases has no other structure of this formula, so none was compared.", "In our tests on thirteen oxides of pentavalent V, the gap in r²SCAN was from 13% narrower than the measured one to 30% wider, and more often wider."], "structure": {"cell": {"a": 7.415, "b": 9.676, "c": 4.862, "beta": 100.67}, "sites": [["Sr", "4b", 0, 0.1964, 0], ["V", "2a", 0.2993, 0, 0.5773], ["P", "2a", 0.7253, 0, 0.412], ["O", "2a", 0.1497, 0, 0.2742], ["O", "2a", 0.5287, 0, 0.5021], ["O", "2a", 0.8671, 0, 0.6824], ["O", "4b", 0.2346, 0.3686, 0.2395], ["O", "4b", 0.267, 0.1428, 0.7602]], "relaxed_in": "r²SCAN", "before_relaxation": {"source": "a calculated one from the Open Quantum Materials Database", "space_group": "Cm", "cell": {"a": 7.403, "b": 9.3, "c": 4.835, "beta": 99.16}, "sites": [["Sr", "4b", 0, 0.2061, 0], ["V", "2a", 0.2976, 0, 0.5597], ["P", "2a", 0.7355, 0, 0.4282], ["O", "2a", 0.1694, 0, 0.2371], ["O", "2a", 0.5421, 0, 0.5375], ["O", "2a", 0.8802, 0, 0.6906], ["O", "4b", 0.2424, 0.3636, 0.2504], ["O", "4b", 0.2532, 0.1515, 0.7342]]}}, "values": {"formation_energy_eV_per_atom": -2.991, "energy_above_hull_meV_per_atom": 37, "cohesive_energy_eV_per_atom": 5.86, "band_gap_eV": 3.69, "gap_is_direct": false, "least_direct_gap_eV": 3.76, "density_g_per_cm3": 3.58, "volume_Å3_per_atom": 15.58, "magnetic_order": "none", "dimensions_of_bonding": 3, "is_polar": true, "nearest_neighbours_Å": {"P–O": 1.52, "V–O": 1.67, "Sr–O": 2.45}, "neighbours": {"Sr": "6 O at 2.45 to 2.54 Å", "V": "4 O (1 at 1.67, 2 at 1.68 and 1 at 1.80 Å) [VO₄ tetrahedron]", "P": "4 O (1 at 1.52, 2 at 1.53 and 1 at 1.60 Å)", "O1 and O5": "1 V at 1.67 to 1.68 Å and 2 Sr at 2.45 to 2.53 Å", "O2": "1 P at 1.60 Å and 1 V at 1.80 Å (P–O–V 176°)", "O3 and O4": "1 P at 1.52 to 1.53 Å and 2 Sr at 2.53 to 2.54 Å"}, "shortest_distances_of_other_pairs_Å": {"Sr–V": 3.73, "Sr–Sr": 3.8}, "lowest_mixture_of_other_formulas": [{"formula": "Sr2P2O7", "space_group": "Pnma", "share_of_atoms": 0.5, "formation_energy_eV_per_atom": -3.023, "structure_is_from": "the Materials Project"}, {"formula": "Sr2V2O7", "space_group": "P-1", "share_of_atoms": 0.5, "formation_energy_eV_per_atom": -3.033, "structure_is_from": "the Materials Project"}], "energy_above_that_mixture_meV_per_atom": 37}, "notes_on_the_results": {"notes": ["DFT reaches this structure both by itself and after a learned potential has taken the relaxation's first steps. No distortion of lower symmetry was looked for, except any that an order of spins or orbitals brings, so the crystal may be unstable against one.", "Through its 6 O, Sr shares edges with 3 Sr, and corners with 3 V and 3 P. Through its 4 O, V shares corners with 6 Sr and 1 P. Through its 4 O, P shares corners with 6 Sr and 1 V.", "The formation energy is relative to fcc Sr (ferromagnetic in r²SCAN, unlike the real metal; the moments lower that metal by about 8 meV per Sr atom), bcc V, black P (measured enthalpies usually start from red P or else from white P, which lies higher) and O₂ molecules.", "No moments survive from a start with parallel spins.", "The band gap is indirect, from the zone-boundary point k = (0, 0, 0.5) to the zone-boundary point k = (0, 1, 0.5). The least direct gap lies at the zone-boundary point k = (0, 1, 0.5). Here k is in the reciprocal axes of the conventional cell."]}, "run_times": {"relaxation_and_ground_state": ["The learned potential PET-OMat, first guess at the structure, which DFT may not use (11 atoms): 12 s on 4 vCPUs (AMD EPYC).", "r²SCAN single point, 3 runs (11 atoms): from 16 s (48 k-points, spin-polarised) to 26 s (252 k-points) on 4 vCPUs (AMD EPYC), summing to 60 s.", "r²SCAN relaxation, 2 runs (11 atoms): 18 s (36 k-points, 7 steps) and 19 s (48 k-points, 6 steps) on 4 vCPUs (AMD EPYC).", "r²SCAN single point with band energies (11 atoms, 48 k-points, bands at 119 k-points): 13 s on 16 vCPUs (AMD EPYC).", "r²SCAN single point with band energies (11 atoms, 48 k-points, bands at 41 k-points): 18 s on 4 vCPUs (AMD EPYC).", "Together these used 12 vCPU-minutes."]}}